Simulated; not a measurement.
{"film": "amorphous InGaZnO₄ (cooled at 270 K/ps)", "defect": "one H in an oxygen vacancy", "method": "Plane-wave PAW DFT in VASP 6.6.1, with the potentials In_d, Ga_d_GW, Zn, O and H, at 450 eV, in a periodic amorphous cell of about 72 metal atoms, made self-consistent at the one k-point (¼, ¼, ¼). Each run begins with a rough one in PBEsol, which in a charged cell gives a BRMIX warning, as it starts from neutral atoms. Every run is a single point at a structure that r²SCAN relaxed in our DFT code, in a cell that a learned potential had quenched. A defect's structure is a minimum from a search about one site. It needn't be the lowest there, nor its charge the stable one. The cell has one defect for about 100 O, and a uniform background cancels any charge. Its O are matched to the perfect film's by the least movement, which also names any vacant site, and a distance from the defect is from the nearest of that site and its H. r²SCAN and LAK are meta-GGAs, and HSE06 is a screened hybrid. A quadrupole coupling, as NMR sees it, is C_Q = eQV_zz/h, where V_zz is the largest principal value in size of the electric field gradient at the nucleus, with the atoms at rest and no spin. η is that tensor's asymmetry, from 0 to 1, and near 1 the sign of C_Q means little. Q is 2.85783 for ²H, −25.58 for ¹⁷O, 772 for ¹¹⁵In, 107 for ⁷¹Ga and 122 for ⁶⁷Zn, in mb (Pyykkö, Mol. Phys. 116, 1328, 2018), the last good to 8%. The cores are frozen, so their polarisation is left out. The atoms described are any H, any hydroxyl's O, the nearest metal to any H on metal and, where electrons are trapped, the nearby metal or pair of metals whose spheres gain most s electrons in r²SCAN. Beside an H, those must also match the metals that hold the electrons in our DFT code. If that leaves no O or no metal, the most changed one is added, which is that within 4 Å whose 1s level the defect moves most, up or down. In, Ga and Zn count as bonded to O within 2.65, 2.35 and 2.5 Å, and to H within 2.45, 2.2 and 2.25, and H to O within 1.3.", "film's_making": "The film is modelled by 8 cubic, periodic and stoichiometric cells of 168 atoms, with no surface and no hydrogen of their own. A learned potential cooled each from a melt, at 270 K/ps from 1,900 to 700 K, at no pressure. r²SCAN relaxed the cells to zero pressure, though a cube keeps a shear stress of about 1 GPa, and aged them: it put a vacancy (neutral, and +2) or a proton at each O, or a hydride beside each metal atom, relaxed, undid that and relaxed again, and kept any form that was over 0.04 eV lower with no O–O or metal–metal bond. A wider search can still find lower ones. A sputtered or ALD film isn't made so, and its structure may differ.", "known_errors": "Against PySCF's r²SCAN with all electrons in 11 small molecules, the gradients at In, Ga and Zn were on average 10 to 12% too small with the usual potentials, and 2 to 4% with semicore ones, which free the next s and p shells. With either they were about 4% too small at O, and 3% too large at H. In four cells of amorphous InGaZnO₄, semicore potentials raised In's by 10%, Ga's by 9% and Zn's by 4%. No value here is corrected for that. In five defects' cells with the usual potentials, a cutoff of 600 eV or four k-points moved an element's in r²SCAN by under 1% on average. No larger cell was tried, and no second code has repeated a film.", "lab_check": "Against seven measured couplings of Zn, Ga and O in crystalline oxides and hydroxides, r²SCAN's median miss was 20%, which misses our bar of 15%, LAK's 20% and HSE06's 18%. r²SCAN's were 20 to 26% too small at three Ga, 43% at the one Zn, and up to 17% too large at three O. With semicore potentials, which we tried afterwards, its median miss was 18%. We found none at In or H, or in a film.", "series": "Quadrupole couplings: single H atoms in oxygen vacancies in amorphous InGaZnO₄ (cooled at 270 K/ps)", "cell": {"name": "cell 1, site 146", "atoms_with_no_defect": "In24 Ga24 Zn24 O96", "side_Å": 13.06, "film's_density_g/cm³": 5.75}, "charge": "+1", "hydrogen_is": "H on metal", "metals_about_the_vacant_site_in_the_perfect_film": "InGaZn2", "atoms_within_4_Å_of_the_defect_or_described_below,_by_their_numbers_in_this_cell,_xyz_in_Å": "the vacant site: -0.41 -0.58 0.40; H 167: 0.00 0.00 0.00; Ga 33: 1.28 -1.06 -0.19; Zn 62: -0.51 1.70 0.23; O 86: -0.07 -2.08 1.42; In 4: -0.41 -0.49 2.62; Zn 54: -1.68 -2.67 0.58; O 91: 2.12 -0.11 1.55; O 77: 0.41 -2.13 -1.65; O 99: 1.26 2.48 0.15; O 131: 2.31 -0.18 -1.55; O 156: -2.35 1.48 -0.27; O 147: -0.63 1.56 2.46; O 154: -3.15 -1.62 1.38; O 101: -0.09 0.88 -3.21; O 116: 2.24 -2.71 0.04; O 111: -2.60 -2.99 -1.09; Zn 65: -1.24 -2.68 -2.43; In 15: 2.98 1.80 1.06; Ga 25: 1.60 0.14 -3.27; Zn 68: 0.78 -3.48 2.38; O 150: -2.20 -0.55 3.81", "about_this_form": ["The film doesn't go back once this defect is undone, so its changes include a lasting rearrangement."], "nuclei": [{"nucleus": "²H of atom 167", "is": "an H on metal", "neighbours_(and_how_many_O_each_metal_has)": "Ga at 1.67 Å (5 O), Zn at 1.79 Å (3 O); nearest O at 2.52 and 2.63 Å", "C_Q_MHz": {"r²SCAN": 0.074, "LAK": 0.076, "HSE06": 0.077}, "η": {"r²SCAN": 0.08, "LAK": 0.08, "HSE06": 0.08}}, {"nucleus": "¹⁷O of atom 91", "is": "the most changed O within 4 Å", "neighbours_(and_how_many_O_each_metal_has)": "Ga at 1.88 Å (5 O), In at 2.15 Å (5 O), Ga at 2.15 Å (5 O)", "from_the_defect_Å": 2.63, "in_the_perfect_film": "Ga at 1.93 Å (6 O), Ga at 1.95 Å (5 O), In at 2.18 Å (5 O)", "moved_from_there_Å": 0.34, "in_the_perfect_film_in_r²SCAN": {"C_Q_MHz": 4.32, "η": 0.65}, "C_Q_MHz": {"r²SCAN": 5.03, "LAK": 4.78, "HSE06": 5.22}, "η": {"r²SCAN": 0.41, "LAK": 0.45, "HSE06": 0.38}}, {"nucleus": "⁷¹Ga of atom 33", "is": "the nearest metal to an H on metal", "neighbours": "O at 1.92, 1.93, 2.01, 2.15 and 2.33 Å; H at 1.67 Å; nearest metal Ga at 2.83 Å", "from_the_defect_Å": 1.67, "in_the_perfect_film": "O at 1.90, 1.90, 1.95, 1.95 and 2.03 Å; nearest metal Ga at 2.81 Å", "moved_from_there_Å": 0.12, "in_the_perfect_film_in_r²SCAN": {"C_Q_MHz": 8.1, "η": 0.89}, "C_Q_MHz": {"r²SCAN": -18.1, "LAK": -18.6, "HSE06": -18.5}, "η": {"r²SCAN": 0.34, "LAK": 0.33, "HSE06": 0.33}}], "other_atoms_within_4_Å": {"columns": "the atom (and its neighbours), its distance from the defect in Å, C_Q in MHz in the perfect film in r²SCAN, the same here in r²SCAN, LAK and HSE06, and η here in r²SCAN", "rows": ["Zn 62 (3 O and 1 H, was 4 O) 1.79 -20.0 -31.7 -32.0 -33.2 0.23", "O 86 (InGaZn2, was In2Zn2) 1.84 1.71 -2.56 2.44 -2.78 0.98", "In 4 (4 O, was 5 O) 2.22 -172 -313 -310 -332 0.31", "Zn 54 (4 O) 2.45 -21.4 21.1 21.4 21.6 0.94", "O 77 (Ga2Zn) 2.70 4.77 4.91 4.67 5.04 0.11", "O 99 (In2Zn) 2.78 5.69 5.41 4.84 5.73 0.19", "O 131 (Ga3) 2.78 4.86 5.05 4.67 5.29 0.29", "O 156 (GaZn2) 2.79 5.31 5.03 -4.76 -5.18 1.00", "O 147 (InZn3) 2.98 -1.35 0.71 0.75 -0.82 0.88", "O 154 (InGaZn) 3.08 -4.29 3.78 3.44 3.98 0.93", "O 101 (GaZn2) 3.33 4.81 5.10 4.75 5.28 0.56", "O 116 (InGa2, was InGa2Zn) 3.42 2.63 4.83 4.54 5.05 0.17", "O 111 (In2Zn2) 3.57 3.26 2.82 2.72 2.93 0.60", "Zn 65 (4 O) 3.62 17.7 19.5 19.9 19.9 0.55", "In 15 (5 O) 3.64 184 -175 -174 -187 0.99", "Ga 25 (4 O) 3.65 -15.8 -16.1 -16.0 -16.9 0.76", "Zn 68 (4 O, was 5 O) 3.71 24.7 21.2 21.6 21.4 0.76", "O 150 (InGaZn2) 3.85 -2.25 -2.52 -2.37 -2.69 0.68"]}, "run_times": ["r²SCAN ground state, with core levels and field gradients, in VASP, 2 runs (168 atoms): 648 to 793 s each on 16 vCPUs (AMD EPYC).", "LAK ground state, with core levels and field gradients, in VASP (168 atoms): 753 s on 16 vCPUs (Intel Xeon).", "HSE06 ground state, with core levels and field gradients, in VASP (168 atoms): 3,302 s on 16 vCPUs (AMD EPYC)."]}